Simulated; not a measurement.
{"formula": "HfNiIrSn", "space_group": "F-43m", "property": "Bader charges", "method": {"name": "r²SCAN, with Bader's analysis of the density", "program": "our DFT code", "known_error": "In our tests on over 100 crystals, our DFT code's and VASP's mean charges of an element differed by 0.01 e in the median, and by about 0.3 e at most, in perchlorates, where our DFT code's match a calculation with all the electrons."}, "notes": ["A Bader charge is not an oxidation state: in a salt it's usually smaller, and in an alloy it also counts how the atoms share the space.", "Our own script averages the atoms' charges, and gives any maximum of the density on a bond between two like atoms of a non-metal or metalloid to those atoms.", "Electrons between the atoms, as in an electride, count as an atom's unless the density has a maximum there.", "The values leave out spin–orbit coupling."], "structure": {"cell": {"a": 6.389}, "sites": [["Hf", "4a", 0, 0, 0], ["Ni", "4c", 0.25, 0.25, 0.25], ["Ir", "4d", 0.75, 0.75, 0.75], ["Sn", "4b", 0.5, 0.5, 0.5]], "relaxed_in": "r²SCAN", "starting_structure": "a calculated one from the Alexandria database"}, "values": {"mean_charges_e": {"Hf": 1.7, "Ni": -0.39, "Ir": -1.71, "Sn": 0.39}, "mean_basin_volumes_Å3": {"Hf": 12.7, "Ni": 13.6, "Ir": 22.0, "Sn": 16.9}}, "ground_state": {"method": "r²SCAN", "program": "our DFT code", "energy_above_hull_meV_per_atom": 125, "magnetic_order": "none"}, "run_times": {"this_property": ["Our DFT code, r²SCAN single point with Bader charges (4 atoms, 15×15×15 k-mesh): 23 s on 4 vCPUs (Intel Xeon)."]}}